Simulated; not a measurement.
{"formula": "KAg2NbSe4", "space_group": "Ama2", "property": "band gap", "method": {"name": "HSE06, without phonons or spin–orbit coupling, but for the values that name the coupling", "program": "dft", "known_error": "In our tests on nine compounds of Cu with an early transition metal, HSE06 was usually too wide, by 0.3 eV on average, and in two such oxides of Ag it was within 0.25."}, "notes": ["HSE06's band edges were sought on its k-mesh, at points where the ground state's bands lie at or near their edges, and where its own levels pointed to a narrower gap. So a place that symmetry doesn't fix is usually taken from those bands, and is only rough.", "Coordinates of k are in the reciprocal axes of the conventional cell."], "structure": {"cell": {"a": 7.883, "b": 19.552, "c": 6.019}, "sites": [["K", "4b", 0.25, 0.1833, 0], ["Ag", "4a", 0, 0, 0.2817], ["Ag", "4b", 0.25, 0.3809, 0.2277], ["Nb", "4b", 0.25, 0.3839, 0.7269], ["Se", "4b", 0.25, 0.2802, 0.5107], ["Se", "4b", 0.25, 0.4875, 0.4903], ["Se", "8c", -0.0076, 0.3786, 0.9548]], "relaxed_in": "r²SCAN+rVV10", "starting_structure": "a calculated one from the Materials Project"}, "values": {"band_gap_eV": 2.14, "gap_type": "indirect, but nearly direct", "valence_top_at": "zone-boundary point k = (0, 1, 0)", "conduction_bottom_at": "near k = (0, 0, 0.44)", "least_direct_gap_eV": 2.16, "least_direct_gap_at": "zone-boundary point k = (0, 0.5, 0.5)", "band_gap_with_spin_orbit_eV": 2.13}, "ground_state": {"method": "r²SCAN+rVV10", "program": "dft", "energy_above_hull_meV_per_atom": 21, "band_gap_eV": 1.59, "magnetic_order": "none"}, "notes_on_the_results": {"notes": ["The gap with spin–orbit coupling is HSE06's, less the 0.01 eV that the coupling takes from the gap in r²SCAN on this structure."]}, "run_times": {"this_property": ["HSE06 single point with band energies (16 atoms, 36 k-points, bands at 6 k-points): 69 s on 32 vCPUs (AMD EPYC).", "r²SCAN single point, 2 runs (16 atoms): 24 s (24 k-points) and 55 s (96 k-points) on 4 vCPUs (AMD EPYC).", "r²SCAN single point with band energies, 2 runs (16 atoms, 24 k-points): 24 s (bands at 35 k-points) and 29 s (bands at 50 k-points) on 16 vCPUs (AMD EPYC).", "r²SCAN+SOC single point with band energies (16 atoms, 24 k-points, with a search for the band edges over many further k-points): 2.2 min on 16 vCPUs (AMD EPYC).", "Together these used 92 vCPU-minutes.", "Of these, the runs added for a study of the band edges with spin–orbit coupling (methods run: r²SCAN, r²SCAN+SOC) used 55 vCPU-minutes.", "A calculation may also rest on runs that weren't added for it."]}}